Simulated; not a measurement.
{"formula": "RbLiTeCl6", "space_group": "P312", "property": "refractive index and optical absorption", "method": {"name": "r²SCAN with spin–orbit coupling, by independent particles, with the shift that would give HSE06's gap without the coupling, and without excitons, local fields or phonons", "program": "dft", "known_error": "In our tests it missed 15 measured gaps of compounds of Tl, Pb or Bi by 0.4 eV on average, mostly too low, and eight refractive indices were 4% too high."}, "notes": ["Each transition is smeared by 0.1 eV, which limits how well an onset is placed.", "The onsets share the error of HSE06's gap. In our tests on 150 semiconductors to which it gave 1 to 4 eV, HSE06 missed the measured gap by 0.3 eV on average, and was up to about 1 eV too narrow in ionic ones.", "The remaining notes are on the crystal's structure and ground state.", "The gap of a halide in r²SCAN+rVV10 is typically 25 to 35% too narrow, by our tests.", "With spin–orbit coupling a gap in r²SCAN+rVV10 is usually too narrow, so it needn't be nearer the real one than the gap without."], "structure": {"cell": {"a": 6.586, "c": 7.219}, "sites": [["Rb", "1a", 0, 0, 0], ["Li", "1d", "1/3", "2/3", 0.5], ["Te", "1f", "2/3", "1/3", 0.5], ["Cl", "6l", 0.3683, -0.0004, 0.7033]], "relaxed_in": "r²SCAN+rVV10", "starting_structure": "a calculated one from the Alexandria database"}, "values": {"refractive_index_at_long_wavelengths": 1.92, "electronic_permittivity": 3.7, "refractive_index_at_589_nm": 2.03, "refractive_index_at_589_nm_by_polarisation": {"across c": 2.04, "along c": 2.0}, "birefringence_at_long_wavelengths": 0.022, "birefringence_at_589_nm": 0.031, "abbe_number": 11, "onset_of_direct_absorption_at_1_per_μm_eV": 3.52, "onset_above_band_gap_eV": 0.01, "onset_of_direct_absorption_at_10_per_μm_eV": 3.55, "direct_absorption_at_589_nm_per_μm": 0, "efficiency_of_an_ideal_solar_cell_0.5_μm_thick_by_direct_absorption_percent": 1.2}, "ground_state": {"method": "r²SCAN+rVV10", "program": "dft", "energy_above_hull_meV_per_atom": 42, "magnetic_order": "none"}, "notes_on_the_results": {"notes": ["Every transition is moved up by 0.54 eV, which without the coupling would make the least direct gap 3.88 eV, as in HSE06. The coupling narrows r²SCAN's least direct gap by 0.36 eV, to 2.98 eV, which the shift makes 3.52 eV. It narrows r²SCAN's band gap by 0.36 eV, and the same change turns the 3.87 eV in HSE06 into 3.51 eV.", "Up to 11 eV, the mean ε₂, smoothed by 0.1 eV, has peaks of 4.3 at 3.7 eV, 7.0 at 4.4 eV, 4.8 at 5.8 eV and 5.5 at 6.4 eV.", "Without the coupling, by the same functional and shift, absorption would reach 1 per μm at 3.88 eV, which is 0.01 eV above its band gap of 3.87 eV; the index at 589 nm would be 2.01; the Abbe number would be 12.1; a film's efficiency would be 0.1%."]}, "run_times": {"this_property": ["r²SCAN single point, 2 runs (9 atoms): 18 s (4×4×4 k-mesh) and 25 s (180 k-points) on 4 vCPUs (Intel Xeon).", "r²SCAN single point with band energies, 3 runs (9 atoms, 4×4×4 k-mesh): from 16 s (bands at 24 k-points) to 21 s (bands at 47 k-points) on 4 vCPUs (Intel Xeon), summing to 57 s.", "HSE06 single point with band energies (9 atoms, 3×3×3 k-mesh, bands at 5 k-points): 13 s on 16 vCPUs (AMD EPYC).", "r²SCAN+SOC single point with band energies (9 atoms, 4×4×4 k-mesh, with a search for the band edges over many further k-points): 26 s on 16 vCPUs (AMD EPYC).", "r²SCAN+SOC single point with independent-particle optics (9 atoms, 81 k-points, 5,184-point k-mesh for the optics, 166 bands): 11 min on 16 vCPUs (Intel Xeon).", "r²SCAN single point with independent-particle optics (9 atoms, 81 k-points, 5,184-point k-mesh for the optics, 83 bands): 41 s on 16 vCPUs (AMD EPYC).", "r²SCAN single point with independent-particle optics (9 atoms, 81 k-points, 83 bands, k·p interpolation between the k-points): 59 s on 4 vCPUs (Intel Xeon).", "Together these used 3.4 vCPU-hours."]}}